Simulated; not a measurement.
{"formula": "Y2Ag2TeSe3", "space_group": "Cm", "property": "orbital make-up of the electronic states", "method": {"name": "r²SCAN+rVV10, with Löwdin's projections of the states", "program": "our DFT code", "known_error": "In our tests on 61 crystals, our DFT code and VASP agreed within 0.05 eV on a centre and 1 point on a share nine times in ten, but another choice of orbitals often changes a share by 10 to 60% of itself, and typically moves a centre by 0.1 eV, or by 0.3 for an early metal's d and 0.7 for a metal's p."}, "notes": ["Our DFT code projects the states on free atoms' orbitals, made orthogonal by Löwdin's method, and our own script averages over energy, so counts and shares are approximate.", "A shell's centre is the mean energy of the middle 80% of its filled states, over all its element's atoms, and its marks are the means around their 10% and 90% points. Its count includes its share of the bonds, so a formally empty shell has one too.", "Energies are from the valence-band top, and states are counted down to −12 eV, or −17 for Y 4d, Te 5s, Te 5p and Se 4p. A shell may have gaps between its marks, so its centre is a mean and needn't be a level. Weight in a distant band can pull a mark far out, and the centre too.", "The shares of the highest filled and the lowest empty state are means over any states that are degenerate with them. Those within 0.3 eV can differ, since a flatter band nearby can outweigh that state.", "The rest of the states lies in shells that aren't named, such as most elements' outer s, or in no orbital, as between the atoms. At the lowest empty state it is so large that the named shells are a poor description. Most metals' empty p shells aren't projected on, so their neighbours' counts and shares take in part of that weight.", "The d shell of Y is wide enough to take in part of the neighbours' states, so its weight in the filled states can be too high.", "These states are calculated without spin–orbit coupling, which would split Se 4p and Te 5p.", "The remaining notes are on the crystal's structure and ground state.", "r²SCAN+rVV10 puts Cu's and Ag's filled d levels too high, so such a compound's gap is typically 0.6 to 1.1 eV too narrow, and can close."], "structure": {"cell": {"a": 9.904, "b": 9.467, "c": 4.334, "beta": 90.99}, "sites": [["Ag", "4b", 0, 0.2491, 0], ["Y", "2a", 0.2572, 0, 0.236], ["Y", "2a", 0.7337, 0, 0.8144], ["Te", "2a", 0.9522, 0, 0.3224], ["Se", "2a", 0.5438, 0, 0.2957], ["Se", "4b", 0.2483, 0.2007, 0.7461]], "relaxed_in": "r²SCAN+rVV10", "starting_structure": "a calculated one from the Open Quantum Materials Database"}, "values": {"filled_shells": {"Ag 4d": {"electrons_per_atom": 9.8, "centre_eV": -4.02, "lower_mark_eV": -4.8, "upper_mark_eV": -2.3}, "Y 4d": {"electrons_per_atom": 1.8, "centre_eV": null, "lower_mark_eV": null, "upper_mark_eV": -1.4}, "Te 5s": {"electrons_per_atom": 1.7, "centre_eV": -11.11, "lower_mark_eV": -11.2, "upper_mark_eV": -9.2}, "Te 5p": {"electrons_per_atom": 4.7, "centre_eV": -2.52, "lower_mark_eV": -4.8, "upper_mark_eV": -0.8}, "Se 4p": {"electrons_per_atom": 4.8, "centre_eV": -3.01, "lower_mark_eV": -4.8, "upper_mark_eV": -1.1}}, "shares_within_0.3_eV_of_the_valence_band_top_percent": {"Se 4p": 45, "Te 5p": 35, "Ag 4d": 14, "Y 4d": 2, "the rest": 4}, "shares_within_0.3_eV_of_the_conduction_band_bottom_percent": {"Y 4d": 62, "Se 4p": 5, "Te 5p": 2, "Te 5s": 1, "Ag 4d": 1, "the rest": 28}, "shares_of_the_highest_filled_state_percent": {"Se 4p": 46, "Te 5p": 37, "Ag 4d": 14, "Y 4d": 1, "the rest": 2}, "shares_of_the_lowest_empty_state_percent": {"Y 4d": 47, "Se 4p": 6, "Te 5s": 3, "Ag 4d": 1, "Te 5p": 1, "the rest": 42}}, "ground_state": {"method": "r²SCAN+rVV10", "program": "our DFT code", "energy_above_hull_meV_per_atom": 65, "magnetic_order": "none"}, "notes_on_the_results": {"notes": ["Part of Y 4d lies far down, among the s bands, which pull its lower mark down to −10.8 eV, and can pull its centre too, which comes out at −3.62 eV, so neither is given as a value."]}, "run_times": {"this_property": ["Our DFT code, r²SCAN+rVV10 single point with density of states (8 atoms, 96 k-points, 832-point k-mesh for the density of states): 37 s on 16 vCPUs (AMD EPYC)."]}}